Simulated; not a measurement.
{"formula": "Sr2LaF8", "space_group": "Immm", "property": "magnetic ordering temperature, exchange couplings and magnons", "method": {"name": "r²SCAN linear response, with a classical Monte Carlo", "program": "The DFT code and UppASD 6.0.2", "known_error": "Our tests had too few crystals with such spins to give its error."}, "notes": ["These values belong to the calculated collinear order, which may well not be the real one, and another order would have others.", "The spins are turned slightly, with all the electrons free to relax, and the energy is mapped on E = −Σ J e·e over pairs of unit vectors, so a positive J favours parallel spins.", "The response is on a k-mesh of 135 points, with 122 empty bands and a smearing of 0.05 eV.", "The Curie–Weiss temperature is much rougher than an ordering temperature, and can have the wrong sign where couplings compete.", "With the same couplings, quantum spins S would have mean-field and Curie–Weiss temperatures (S + 1)/S times as large as these classical ones.", "An element's sites are numbered as they come in the structure.", "The remaining notes are on the crystal's structure and ground state.", "Where the moments lie on non-metals, the gap in r²SCAN can be far narrower than a hybrid functional's.", "r²SCAN can choose the wrong magnetic order, or give one to a crystal that really has none."], "caution": "Some of these results are doubtful; see the notes after them.", "values": {"curie_temperature_K": null}, "structure": {"cell": {"a": 4.076, "b": 6.133, "c": 12.227}, "sites": [["Sr", "4i", 0, 0, 0.3119], ["La", "2a", 0, 0, 0], ["F", "4h", 0, 0.164, 0.5], ["F", "4j", 0.5, 0, 0.1148], ["F", "8l", 0, 0.2655, 0.1575]], "relaxed_in": "r²SCAN", "starting_structure": "a calculated one from the Alexandria database"}, "ground_state": {"method": "r²SCAN", "program": "dft", "energy_above_hull_meV_per_atom": 57, "magnetic_order": "ferromagnetic", "kind_of_order_is_decided_in_this_method": false}, "notes_on_the_results": {"notes": ["None of the figures below is given as a value, since its spins lie on molecules or small clusters, whose atoms turn together, and the model takes each atom for a spin of its own.", "In this calculation it is an insulator. Its spins are F1 0.50 μB, with what they induce around them.", "The chief couplings in meV, each with the first atom's number of such neighbours: F1–F1 +283.7 (1 at 2.01 Å), +0.03 (2 at 4.08 Å), +1.6 (1 at 4.12 Å), +0.08 (2 at 5.80 Å).", "All of one atom's couplings add up to: F1 +285 meV. The model fades them out between 7 and 14 Å, and each sum is of the faded ones, though the chief couplings are given whole.", "In the model this order is stable against every small turn, so no spiral, canting or other order lies lower.", "In a classical Monte Carlo (UppASD) it is disordered even at a twenty-fifth of the 1100 K of mean field, so no ordering temperature or magnons are given. Its couplings of over a twentieth of the strongest join the spins only into small groups. The Curie–Weiss temperature is +1100 K for these classical spins.", "The remaining notes are on the crystal's structure and ground state.", "The magnetic order is undecided, since the lowest states are too close to rank with confidence."]}, "run_times": {"this_property": ["r²SCAN single point (11 atoms, 120 k-points, spin-polarised, light settings): 11 s on 4 vCPUs (AMD EPYC).", "r²SCAN single point with exchange couplings (11 atoms, 135 k-points, spin-polarised): 3.7 min on 4 vCPUs (AMD EPYC).", "UppASD, classical Heisenberg Monte Carlo temperature scan with the model's ground state and spin waves (2 spins and 152 couplings per cell, supercells of some thousands of spins): 7 s on 16 vCPUs (AMD EPYC).", "Together these used 17 vCPU-minutes."]}}